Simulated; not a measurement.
{"formula": "Li3Tl3CdI8", "space_group": "R-3m", "property": "relaxed structure and formation energy", "method": {"name": "r²SCAN+rVV10", "program": "our DFT code"}, "notes": ["A learned potential took the relaxation's first steps, and DFT finished it. No distortion of lower symmetry was looked for, except any that an order of spins or orbitals brings, so the crystal may be unstable against one.", "The values with spin–orbit coupling rest on a further run, with no atom moved. All the others leave it out. In our tests on six compounds, our DFT code and VASP differed by 0.01 eV per atom on average in the coupling's effect on the formation energy.", "The hull is built from a list of measured and predicted phases of these elements, in the same method. Most of those were relaxed by a learned potential and then loosely by DFT, which in a few left the potential's cell as it was.", "Without spin–orbit coupling, which lowers free atoms of Tl, Pb, Bi and Po, the cohesive energy is too high.", "A label such as I1 counts that element's sites, in the structure's order.", "The formation energy is relative to bcc Li, hcp Tl, hcp Cd and solid I₂.", "Our list of phases has no other structure of this formula, so none was compared.", "Without spin–orbit coupling, the gap in r²SCAN+rVV10 of a halide of Tl or Pb is typically about 10% too narrow.", "With spin–orbit coupling a gap in r²SCAN+rVV10 is usually too narrow, so it needn't be nearer the real one than the gap without."], "structure": {"cell": {"a": 8.711, "c": 24.102}, "sites": [["Li", "9d", 0.5, 0, 0.5], ["Tl", "9e", 0.5, 0, 0], ["Cd", "3b", 0, 0, 0.5], ["I", "6c", 0, 0, 0.235], ["I", "18h", 0.1658, 0.8342, 0.098]], "relaxed_in": "r²SCAN+rVV10", "before_relaxation": {"source": "a calculated one from the Alexandria database", "space_group": "R-3m", "cell": {"a": 8.886, "c": 24.345}, "sites": [["Li", "9d", 0.5, 0, 0.5], ["Tl", "9e", 0.5, 0, 0], ["Cd", "3b", 0, 0, 0.5], ["I", "6c", 0, 0, 0.2347], ["I", "18h", 0.1666, 0.8334, 0.0987]]}}, "values": {"formation_energy_eV_per_atom": -0.948, "energy_above_hull_meV_per_atom": 38, "cohesive_energy_eV_per_atom": 2.61, "band_gap_eV": 2.07, "gap_is_direct": false, "least_direct_gap_eV": 2.36, "density_g_per_cm3": 5.54, "volume_Å3_per_atom": 35.19, "magnetic_order": "none", "formation_energy_with_spin_orbit_eV_per_atom": -0.906, "band_gap_with_spin_orbit_eV": 1.93, "least_direct_gap_with_spin_orbit_eV": 2.19, "dimensions_of_bonding": 3, "is_polar": false, "nearest_neighbours_Å": {"Li–I": 3.0, "Cd–I": 3.02, "Tl–I": 3.45}, "neighbours": {"Li": "6 I (4 at 3.00 and 2 at 3.01 Å) [LiI₆ octahedron]", "Tl": "6 I (4 at 3.45 and 2 at 3.46 Å) [TlI₆ octahedron, angles 78 to 102°]", "Cd": "6 I at 3.02 Å [CdI₆ octahedron]", "I1": "3 Li at 3.01 Å and 3 Tl at 3.46 Å", "I2": "2 Li at 3.00 Å, 1 Cd at 3.02 Å and 2 Tl at 3.45 Å"}, "lowest_mixture_of_other_formulas": [{"formula": "Tl4CdI6", "space_group": "P4/mnc", "share_of_atoms": 0.55, "formation_energy_eV_per_atom": -0.736, "structure_is_from": "the Materials Project"}, {"formula": "LiI", "space_group": "Fm-3m", "share_of_atoms": 0.4, "formation_energy_eV_per_atom": -1.365, "structure_is_from": "the Materials Project"}, {"formula": "CdI2", "space_group": "P6_3mc", "share_of_atoms": 0.05, "formation_energy_eV_per_atom": -0.71, "structure_is_from": "the Materials Project"}], "energy_above_that_mixture_meV_per_atom": 38}, "notes_on_the_results": {"notes": ["Through its 6 I, Li shares edges with 4 Li, 4 Tl and 2 Cd, and corners with 6 Tl. Through its 6 I, Tl shares edges with 4 Li, 4 Tl and 2 Cd, and corners with 6 Li. Through its 6 I, Cd shares edges with 6 Li and 6 Tl.", "No moments survive from a start with parallel spins.", "The band gap is indirect, from the zone-boundary point k = (0, 0, 1.5) to Γ. The least direct gap lies at the zone-boundary point k = (0, 0, 1.5). Here k is in the reciprocal axes of the conventional cell."], "on_the_method": {"known_error": "On compounds with a large volume per atom in our tests, it missed measured formation enthalpies by 0.06 eV per atom and volumes by 1.7% on average. Its competing phases and elements may have used any of our builds. Put on one zero, their energies agreed within 0.13 meV per atom in nine of ten, but about one magnetic run in fifty ended in another state."}}, "run_times": {"relaxation_and_ground_state": ["The learned potential PET-MAD, first guess at the structure, which DFT may not use (15 atoms): 16 s on 4 vCPUs (AMD EPYC).", "Our DFT code, r²SCAN+rVV10 single point, 2 runs (15 atoms): 13 s (16 k-points) and 41 s (25 k-points, spin-polarised) on 4 vCPUs (Intel Xeon).", "Our DFT code, r²SCAN+rVV10 relaxation, 2 runs (15 atoms): 12 s (25 k-points, 5 steps) and 12 s (108 k-points, 2 steps) on 16 vCPUs (Intel Xeon).", "Our DFT code, r²SCAN+rVV10 single point with band energies (15 atoms, 25 k-points, bands at 29 k-points): 16 s on 16 vCPUs (Intel Xeon).", "Our DFT code, r²SCAN+rVV10 single point with band energies (15 atoms, 25 k-points, bands at 6 k-points): 21 s on 4 vCPUs (Intel Xeon).", "Our DFT code, r²SCAN+rVV10+SOC single point with band energies, 2 runs (15 atoms, 16 k-points): 22 s (bands at 10 k-points) and 23 s (with a search for the band edges over many further k-points) on 16 vCPUs (Intel Xeon).", "Together these used 29 vCPU-minutes."]}}